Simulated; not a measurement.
{"formula": "Ag2Zr3OF12", "space_group": "R-3m", "property": "electric field gradients and quadrupole couplings", "method": {"name": "r²SCAN", "program": "dft", "known_error": "In our tests on 74 crystals, 83 quadrupole couplings of various elements lay typically 10% from the measured ones, and within 25% four times in five, though small ones can be far off."}, "notes": ["The gradients are for atoms at rest. Vzz is the tensor's principal value of largest size. A coupling is the size of eQVzz/h, for the isotope's tabulated quadrupole moment Q (Stone, IAEA, INDC(NDS)-0833, 2021). A site's number counts its element's sites in the structure's order.", "The remaining notes are on the crystal's structure and ground state.", "r²SCAN puts Cu's and Ag's filled d levels too high, so such a compound's gap is typically 1 to 2 eV too narrow, and can close."], "caution": "Some of these results are doubtful; see the notes after them.", "values": {"sites": {"Ag1": {"Vzz_1e21_V_per_m2": 7.62, "asymmetry": 0.0}, "Ag2": {"Vzz_1e21_V_per_m2": 3.67, "asymmetry": 0.0}, "Ag3": {"Vzz_1e21_V_per_m2": 0.32, "asymmetry": 0.0}, "Zr": {"Vzz_1e21_V_per_m2": -6.88, "asymmetry": 0.57, "isotope": "91Zr", "quadrupole_coupling_size_MHz": 29.3, "highest_NQR_line_MHz": 8.32}, "O": {"Vzz_1e21_V_per_m2": 0.169, "asymmetry": 0.0, "Vzz_axis": "along c", "isotope": "17O", "quadrupole_coupling_size_MHz": 0.105, "highest_NQR_line_MHz": 0.031}, "F1": {"Vzz_1e21_V_per_m2": 5.26, "asymmetry": 0.88}, "F2": {"Vzz_1e21_V_per_m2": 8.33, "asymmetry": 0.32}, "F3": {"Vzz_1e21_V_per_m2": -5.73, "asymmetry": 0.64}, "F4": {"Vzz_1e21_V_per_m2": -6.62, "asymmetry": 0.15}}}, "structure": {"cell": {"a": 7.655, "c": 26.946}, "sites": [["Ag", "3a", 0, 0, 0], ["Ag", "3b", 0, 0, 0.5], ["Ag", "6c", 0, 0, 0.1328], ["Zr", "18h", 0.1515, 0.8485, 0.2665], ["O", "6c", 0, 0, 0.2831], ["F", "18f", 0.3466, 0, 0], ["F", "18h", 0.1119, 0.8881, 0.5868], ["F", "18h", 0.1425, 0.8575, 0.1931], ["F", "18h", 0.1605, 0.8395, 0.9179]], "relaxed_in": "r²SCAN", "starting_structure": "a guess, made by putting other elements into another crystal's structure, and relaxing or resizing it with learned potentials"}, "ground_state": {"method": "r²SCAN", "program": "dft", "energy_above_hull_meV_per_atom": 0, "magnetic_order": "none"}, "notes_on_the_results": {"notes": ["By Löwdin's projections, O's p orbital along the axis of Vzz holds 1.68 electrons, and the two across it 1.64 each on average. These counts move charge from anions to cations, so they compare only between sites with like neighbours, and to about 0.03 electron. In our tests an imbalance of under 0.2 electron followed the gradient poorly.", "Where the asymmetry is near 1, Vzz's sign and axis say little."]}, "run_times": {"this_property": ["r²SCAN single point with electric field gradients (36 atoms, 108 k-points): 11 s on 16 vCPUs (AMD EPYC).", "r²SCAN single point (36 atoms, 108 k-points): 15 s on 16 vCPUs (AMD EPYC).", "Together these used 6.9 vCPU-minutes."]}}